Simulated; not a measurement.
{"material": "Ag₃Sn on GaN(0001)", "family": "contacts to nitride semiconductors", "design": {"semiconductor": "GaN", "face": "(0001)", "contact": "Ag3Sn"}, "name": "Ag₃Sn on GaN(0001)", "semiconductor": "GaN", "semiconductor_face": "(0001)", "contact": "Ag3Sn", "contact_structure": "relaxed from COD 9011118", "contact_space_group": "Pmmn", "spin": "none, so any magnetic order is left out", "terminating_element": null, "segregated_element": null, "method": "Periodic cells of alternating semiconductor and contact, each with two interfaces and its own orientation of the contact, which takes the strain. The learned potential PET-MAD chose each cell's endings and arrangement. Our DFT code then relaxed all but the semiconductor's middle in r²SCAN (PAW, 480 eV). A barrier joins r²SCAN's Fermi level to the bulk's HSE06 band edges through the electrostatic potential in that middle, with spin–orbit coupling in the valence edge. It is the named face's, and the interface energy is the mean of that face's and the opposite one's. The interface energy is against the bulk semiconductor and the strained contact, whose strain energy is the learned potential's, at the chemical potentials given, which are in the middle of any range that is left free, and against the pure element for any added atoms. That with no reservoir has each cell at the potentials that favour it least, of those that the two crystals allow. A relaxation has settled once its forces are under 0.12 eV/Å and the next step promises under 0.03 eV, or once they are under 0.35 eV/Å and two steps have gained under 0.03 eV.", "check_against_measurements": {"summary": "This method failed its comparison with measurements on such contacts. Against published electron barriers of 13 contacts on GaN and AlN, it was 1.16 eV off (root mean square), though studies of n-type and p-type layers differ by more than that among themselves. Within one study, the difference between two contacts was 1.00 eV off, which is worse than the 0.42 eV of predicting none. AlGaN₂, BN, most compounds and interface energies are unchecked. That comparison came before the search was made to favour stoichiometric faces, and a rerun of most of its cases was still worse than predicting none. The calculated gaps of GaN and AlN are 3.15 and 5.61 eV, against a measured 3.43 (Liu et al., MRS Proceedings) and 6.02 (Physical Review B 82, 075208, 2010). So these values are this method's, and aren't known to be a real contact's.", "properties": {}}, "notes": ["on this polar face the barrier is rough, as the potential's slope in the semiconductor's middle is followed in a straight line to the face", "every interface is clean and at 0 K; the search lets the outer 3 to 4 Å of each crystal mix, which for a reactive metal can take up most or all of the contact, as that may be only 11 Å thick", "the search is short and can miss the lowest arrangement, and the barriers have no image lowering or band bending", "the k-mesh is shifted to leave out the zone's centre, so states at a band's very edge aren't sampled; a negative barrier means that the Fermi level lies in the band, and its size is rough", "VASP supplied the band edges' small steps from the k-mesh to the true extrema, and the spin–orbit shift", "in choosing the cells, any more or less N than a stoichiometric face has was priced at whichever end of the semiconductor's range of chemical potentials favours it least", "the search could add or remove outer atoms, so the element that meets the contact needn't be the one that usually ends this face"], "electron_barrier_eV": 0.77, "hole_barrier_eV": 2.38, "hse06_band_gap_eV": 3.15, "interface_energy_J_per_m2": 1.42, "interface_energy_with_no_reservoir_J_per_m2": 1.43, "values_are": "means over the cells", "cells_without_a_result": 0, "barrier_standard_error_eV": 0.19, "barrier_standard_error_is": "from the 0.27 eV by which such a contact's cells usually scatter", "chemical_potentials_against_the_elements_eV": {"Ga": -0.65, "N": -0.65, "Ag": -0.01, "Sn": -0.03}, "cells": [{"contact_face": "(100)", "contact_strains_percent": [6.0, 5.8], "area_angstrom2": 35.2, "formula": "Ag20Ga36N36Sn8", "electron_barrier_eV": 0.84, "hole_barrier_eV": 2.31, "interface_energy_J_per_m2": 1.35, "rough_electron_barrier_at_the_opposite_face_eV": 2.52, "k_mesh": [6, 4, 1], "largest_force_eV_per_angstrom": 0.064, "relaxation_settled": true, "thickest_mixed_layer_angstrom": 0.0, "contact_atoms": 28, "contact_atoms_over_3.6_angstrom_from_the_semiconductors": 20, "structure_from_the_learned_potential": {"lattice_angstrom": [[0.0, 5.523, 0.0], [-6.377, 0.0, 0.0], [1.563, -0.909, 39.758]], "species": ["Ag", "Sn", "Ag", "Ag", "Ag", "Ag", "Ag", "Sn", "N", "N", "N", "N", "Ga", "Ga", "Ga", "Ga", "N", "N", "N", "N", "Ga", "Ga", "Ga", "Ga", "N", "N", "N", "N", "Ga", "Ga", "Ga", "Ga", "N", "N", "N", "N", "Ga", "Ga", "Ga", "Ga", "N", "N", "N", "N", "Ga", "Ga", "Ga", "Ga", "N", "N", "N", "N", "Ga", "Ga", "Ga", "Ga", "N", "N", "N", "N", "Ga", "Ga", "Ga", "Ga", "N", "N", "N", "N", "Ga", "Ga", "Ga", "Ga", "N", "N", "N", "N", "Ga", "Ga", "Ga", "Ga", "Sn", "Sn", "Ag", "Ag", "Ag", "Ag", "Ag", "Sn", "Ag", "Ag", "Ag", "Sn", "Ag", "Ag", "Ag", "Sn", "Ag", "Ag", "Ag", "Sn"], "cartesian_positions_angstrom": [[-4.784, 4.792, -15.072], [-1.593, 4.591, -15.022], [-3.113, 1.795, -15.032], [-0.074, 1.794, -15.036], [-1.588, 2.783, -12.833], [-3.18, -0.002, -12.83], [-6.382, 0.001, -12.831], [-4.782, 2.788, -12.822], [-4.78, 2.761, -10.695], [-1.591, 2.762, -10.639], [-3.19, 5.52, -10.637], [-6.37, 5.52, -10.638], [-1.591, 4.602, -10.07], [-0.02, 1.827, -10.059], [-3.162, 1.827, -10.06], [-4.78, 4.628, -10.051], [-6.369, 1.844, -8.091], [-3.192, 1.844, -8.091], [-4.781, 4.593, -8.087], [-1.592, 4.606, -8.085], [-1.592, 2.766, -7.474], [0.001, 5.522, -7.471], [-3.185, 5.522, -7.472], [-4.78, 2.76, -7.459], [-3.188, 0.0, -5.506], [-4.781, 2.762, -5.5], [0.002, 0.0, -5.505], [-1.593, 2.759, -5.507], [-4.781, 4.604, -4.876], [0.001, 1.841, -4.876], [-1.593, 4.602, -4.878], [-3.186, 1.84, -4.876], [-4.783, 4.602, -2.917], [0.0, 1.841, -2.917], [-1.594, 4.602, -2.917], [-3.188, 1.841, -2.917], [-3.188, 0.0, -2.277], [-4.783, 2.761, -2.277], [0.0, 0.0, -2.277], [-1.594, 2.761, -2.277], [-3.188, 0.0, -0.32], [-4.783, 2.761, -0.32], [0.0, 0.0, -0.32], [-1.594, 2.761, -0.32], [-4.783, 4.602, 0.32], [0.0, 1.841, 0.32], [-1.594, 4.602, 0.32], [-3.188, 1.841, 0.32], [-4.783, 4.602, 2.277], [0.0, 1.841, 2.277], [-1.594, 4.602, 2.277], [-3.188, 1.841, 2.277], [-3.188, 0.0, 2.917], [-4.783, 2.761, 2.917], [0.0, 0.0, 2.917], [-1.594, 2.761, 2.917], [-3.188, -0.0, 4.88], [-4.784, 2.76, 4.876], [-0.002, -0.001, 4.876], [-1.597, 2.761, 4.879], [-4.785, 4.602, 5.499], [-0.001, 1.84, 5.5], [-1.594, 4.602, 5.507], [-3.191, 1.842, 5.506], [-4.787, 4.601, 7.46], [-6.378, 1.84, 7.461], [-3.195, 1.842, 7.474], [-1.594, 4.601, 7.476], [-3.199, 5.518, 8.079], [-1.591, 2.754, 8.082], [-4.795, 2.767, 8.092], [-6.37, 0.006, 8.092], [-4.804, 2.766, 10.051], [-3.202, 5.518, 10.052], [-6.368, 0.004, 10.055], [-1.59, 2.753, 10.059], [-3.201, 1.845, 10.64], [-1.592, 4.603, 10.616], [-4.79, 4.596, 10.77], [-6.376, 1.834, 10.776], [-3.498, 1.938, 13.324], [-1.508, 4.776, 13.325], [-4.834, 4.649, 13.362], [-0.047, 1.858, 13.38], [-1.739, 1.021, 15.598], [-3.147, 3.794, 15.591], [-4.846, 0.898, 15.67], [-6.319, 3.669, 15.739], [-1.62, 4.702, 17.878], [-4.709, 4.686, 17.938], [-0.069, 1.731, 17.939], [-3.241, 1.921, 17.912], [-1.678, 0.932, 20.196], [-4.794, 0.942, 20.203], [-3.189, 3.756, 20.215], [-0.028, 3.734, 20.128], [-1.576, 4.651, 22.436], [-4.851, 4.646, 22.427], [-0.034, 1.846, 22.418], [-3.22, 1.85, 22.52]]}, "structure_relaxed_in_r2scan": {"lattice_angstrom": [[0.0, 5.523, 0.0], [-6.377, 0.0, 0.0], [1.592, -0.927, 39.75]], "species": ["Ag", "Sn", "Ag", "Ag", "Ag", "Ag", "Ag", "Sn", "N", "N", "N", "N", "Ga", "Ga", "Ga", "Ga", "N", "N", "N", "N", "Ga", "Ga", "Ga", "Ga", "N", "N", "N", "N", "Ga", "Ga", "Ga", "Ga", "N", "N", "N", "N", "Ga", "Ga", "Ga", "Ga", "N", "N", "N", "N", "Ga", "Ga", "Ga", "Ga", "N", "N", "N", "N", "Ga", "Ga", "Ga", "Ga", "N", "N", "N", "N", "Ga", "Ga", "Ga", "Ga", "N", "N", "N", "N", "Ga", "Ga", "Ga", "Ga", "N", "N", "N", "N", "Ga", "Ga", "Ga", "Ga", "Sn", "Sn", "Ag", "Ag", "Ag", "Ag", "Ag", "Sn", "Ag", "Ag", "Ag", "Sn", "Ag", "Ag", "Ag", "Sn", "Ag", "Ag", "Ag", "Sn"], "cartesian_positions_angstrom": [[-4.758, 4.806, -15.065], [-1.591, 4.618, -15.019], [-3.148, 1.826, -15.01], [-0.08, 1.814, -15.026], [-1.593, 2.819, -12.824], [-3.162, 0.003, -12.825], [-6.372, -0.026, -12.831], [-4.796, 2.736, -12.819], [-4.78, 2.758, -10.711], [-1.592, 2.76, -10.643], [-3.185, 5.519, -10.644], [-6.37, 5.522, -10.649], [-1.59, 4.6, -10.07], [-0.024, 1.826, -10.058], [-3.161, 1.825, -10.059], [-4.778, 4.63, -10.058], [-6.369, 1.842, -8.093], [-3.193, 1.843, -8.092], [-4.78, 4.593, -8.093], [-1.591, 4.603, -8.086], [-1.593, 2.764, -7.471], [0.002, 5.519, -7.47], [-3.186, 5.519, -7.471], [-4.781, 2.759, -7.459], [-3.188, 0.001, -5.505], [-4.782, 2.763, -5.499], [0.002, 0.001, -5.505], [-1.593, 2.76, -5.505], [-4.781, 4.605, -4.878], [0.0, 1.842, -4.878], [-1.593, 4.603, -4.881], [-3.187, 1.841, -4.878], [-4.783, 4.602, -2.917], [0.0, 1.841, -2.917], [-1.594, 4.602, -2.917], [-3.188, 1.841, -2.917], [-3.188, 0.0, -2.277], [-4.783, 2.761, -2.277], [0.0, 0.0, -2.277], [-1.594, 2.761, -2.277], [-3.188, 0.0, -0.32], [-4.783, 2.761, -0.32], [0.0, 0.0, -0.32], [-1.594, 2.761, -0.32], [-4.783, 4.602, 0.32], [0.0, 1.841, 0.32], [-1.594, 4.602, 0.32], [-3.188, 1.841, 0.32], [-4.783, 4.602, 2.277], [0.0, 1.841, 2.277], [-1.594, 4.602, 2.277], [-3.188, 1.841, 2.277], [-3.188, 0.0, 2.917], [-4.783, 2.761, 2.917], [0.0, 0.0, 2.917], [-1.594, 2.761, 2.917], [-3.191, -0.002, 4.879], [-4.785, 2.758, 4.878], [-0.005, -0.003, 4.878], [-1.598, 2.759, 4.879], [-4.787, 4.599, 5.5], [-0.004, 1.838, 5.501], [-1.598, 4.599, 5.506], [-3.192, 1.838, 5.505], [-4.791, 4.594, 7.46], [-6.384, 1.833, 7.462], [-3.195, 1.833, 7.469], [-1.602, 4.593, 7.472], [-3.203, 5.511, 8.091], [-1.598, 2.748, 8.093], [-4.794, 2.755, 8.092], [-6.38, -0.007, 8.09], [-4.804, 2.752, 10.047], [-3.218, 5.509, 10.06], [-6.388, -0.009, 10.05], [-1.602, 2.745, 10.068], [-3.208, 1.833, 10.686], [-1.615, 4.596, 10.658], [-4.811, 4.584, 10.751], [-6.383, 1.824, 10.744], [-3.533, 2.007, 13.34], [-1.421, 4.816, 13.341], [-4.896, 4.612, 13.375], [-0.044, 1.927, 13.377], [-1.77, 1.014, 15.631], [-3.092, 3.818, 15.583], [-4.791, 0.924, 15.679], [-6.293, 3.68, 15.859], [-1.624, 4.693, 17.932], [-4.642, 4.715, 17.958], [-0.037, 1.68, 17.972], [-3.222, 1.968, 17.956], [-1.686, 0.964, 20.218], [-4.749, 0.985, 20.246], [-3.163, 3.761, 20.275], [0.013, 3.778, 20.117], [-1.506, 4.673, 22.443], [-4.845, 4.648, 22.454], [-0.037, 1.888, 22.44], [-3.188, 1.839, 22.534]]}}, {"contact_face": "(010)", "contact_strains_percent": [6.0, -0.2], "area_angstrom2": 52.8, "formula": "Ag33Ga54N54Sn14", "electron_barrier_eV": 0.7, "hole_barrier_eV": 2.45, "interface_energy_J_per_m2": 1.49, "rough_electron_barrier_at_the_opposite_face_eV": 1.82, "k_mesh": [6, 4, 1], "largest_force_eV_per_angstrom": 0.073, "relaxation_settled": true, "thickest_mixed_layer_angstrom": 0.0, "contact_atoms": 47, "contact_atoms_over_3.6_angstrom_from_the_semiconductors": 36, "structure_from_the_learned_potential": {"lattice_angstrom": [[0.0, 5.523, 0.0], [-9.565, 0.0, 0.0], [-1.846, -0.047, 41.742]], "species": ["Ag", "Ag", "Ag", "Ag", "Ag", "Ag", "Sn", "Ag", "Ag", "Sn", "Sn", "N", "N", "N", "N", "N", "N", "Ga", "Ga", "Ga", "Ga", "Ga", "Ga", "N", "N", "N", "N", "N", "N", "Ga", "Ga", "Ga", "Ga", "Ga", "Ga", "N", "N", "N", "N", "N", "N", "Ga", "Ga", "Ga", "Ga", "Ga", "Ga", "N", "N", "N", "N", "N", "N", "Ga", "Ga", "Ga", "Ga", "Ga", "Ga", "N", "N", "N", "N", "N", "N", "Ga", "Ga", "Ga", "Ga", "Ga", "Ga", "N", "N", "N", "N", "N", "N", "Ga", "Ga", "Ga", "Ga", "Ga", "Ga", "N", "N", "N", "N", "N", "N", "Ga", "Ga", "Ga", "Ga", "Ga", "Ga", "N", "N", "N", "N", "N", "N", "Ga", "Ga", "Ga", "Ga", "Ga", "Ga", "N", "N", "N", "N", "N", "Ga", "N", "Ga", "Ga", "Ga", "Ga", "Ga", "Ag", "Sn", "Sn", "Sn", "Ag", "Ag", "Ag", "Ag", "Ag", "Ag", "Sn", "Sn", "Ag", "Ag", "Ag", "Ag", "Ag", "Ag", "Sn", "Sn", "Ag", "Ag", "Ag", "Ag", "Sn", "Sn", "Ag", "Ag", "Ag", "Ag", "Ag", "Ag", "Ag", "Ag", "Sn", "Sn"], "cartesian_positions_angstrom": [[-5.872, 4.65, -15.399], [-1.052, 5.036, -15.332], [-3.593, 0.819, -15.532], [-8.156, 0.975, -15.11], [-3.254, 3.508, -14.559], [-9.556, 0.012, -12.838], [-7.966, 2.957, -12.846], [-3.06, 0.171, -12.887], [-6.527, 5.53, -12.879], [-1.37, 2.607, -12.825], [-5.015, 2.442, -12.824], [-4.792, 2.744, -10.705], [-1.579, 2.759, -10.687], [-7.968, 2.768, -10.678], [-3.178, -0.001, -10.671], [-9.557, -0.001, -10.616], [-6.38, -0.0, -10.647], [-4.778, 4.617, -10.106], [-1.591, 4.621, -10.069], [-3.183, 1.82, -10.064], [-7.964, 4.622, -10.035], [-9.549, 1.822, -10.028], [-6.388, 1.816, -10.03], [-3.186, 1.846, -8.106], [-4.779, 4.597, -8.118], [-1.594, 4.598, -8.095], [-9.562, 1.847, -8.079], [-6.375, 1.846, -8.083], [-7.966, 4.597, -8.073], [-3.19, -0.004, -7.479], [-6.366, 5.517, -7.468], [-0.0, 5.518, -7.464], [-1.595, 2.766, -7.46], [-4.776, 2.77, -7.467], [-7.968, 2.764, -7.445], [-6.372, 0.0, -5.508], [-7.969, 2.759, -5.495], [-3.188, 0.001, -5.515], [-4.779, 2.762, -5.509], [0.001, 0.0, -5.504], [-1.595, 2.76, -5.504], [-7.968, 4.604, -4.872], [-0.0, 1.84, -4.871], [-4.779, 4.603, -4.873], [-6.372, 1.84, -4.872], [-1.594, 4.604, -4.874], [-3.188, 1.839, -4.874], [-7.971, 4.602, -2.917], [0.0, 1.841, -2.917], [-4.783, 4.602, -2.917], [-6.377, 1.841, -2.917], [-1.594, 4.602, -2.917], [-3.188, 1.841, -2.917], [-6.377, 0.0, -2.277], [-7.971, 2.761, -2.277], [-3.188, 0.0, -2.277], [-4.783, 2.761, -2.277], [0.0, 0.0, -2.277], [-1.594, 2.761, -2.277], [-6.377, 0.0, -0.32], [-7.971, 2.761, -0.32], [-3.188, 0.0, -0.32], [-4.783, 2.761, -0.32], [0.0, 0.0, -0.32], [-1.594, 2.761, -0.32], [-7.971, 4.602, 0.32], [0.0, 1.841, 0.32], [-4.783, 4.602, 0.32], [-6.377, 1.841, 0.32], [-1.594, 4.602, 0.32], [-3.188, 1.841, 0.32], [-7.971, 4.602, 2.277], [0.0, 1.841, 2.277], [-4.783, 4.602, 2.277], [-6.377, 1.841, 2.277], [-1.594, 4.602, 2.277], [-3.188, 1.841, 2.277], [-6.377, 0.0, 2.917], [-7.971, 2.761, 2.917], [-3.188, 0.0, 2.917], [-4.783, 2.761, 2.917], [0.0, 0.0, 2.917], [-1.594, 2.761, 2.917], [-6.377, -0.002, 4.878], [-7.973, 2.763, 4.879], [-3.189, -0.001, 4.884], [-4.782, 2.761, 4.882], [-0.004, -0.001, 4.878], [-1.597, 2.761, 4.882], [-7.973, 4.607, 5.496], [-0.002, 1.839, 5.494], [-4.784, 4.602, 5.505], [-6.377, 1.84, 5.495], [-1.594, 4.601, 5.505], [-3.189, 1.839, 5.506], [-4.792, 4.599, 7.48], [-7.975, 4.614, 7.464], [-3.191, 1.834, 7.481], [0.001, 1.838, 7.46], [-1.591, 4.597, 7.481], [-6.384, 1.841, 7.461], [-4.794, 2.753, 8.083], [-7.975, 2.773, 8.054], [-6.386, 5.531, 8.092], [-1.587, 2.752, 8.083], [-3.191, -0.013, 8.087], [0.001, 0.008, 8.094], [-4.81, 2.734, 10.057], [-6.397, 5.544, 10.075], [-1.577, 2.734, 10.058], [-3.194, 5.488, 10.068], [-7.977, 2.796, 10.015], [-6.42, 1.855, 10.712], [-9.559, 0.023, 10.078], [-3.194, 1.818, 10.661], [-9.533, 1.856, 10.713], [-1.588, 4.588, 10.701], [-4.803, 4.589, 10.69], [-7.977, 4.617, 10.741], [-7.97, 2.694, 12.96], [-3.184, 2.037, 13.296], [-5.369, 4.219, 13.269], [-0.981, 4.214, 13.279], [-7.964, -0.028, 13.37], [-5.747, 1.497, 14.545], [-0.624, 1.482, 14.547], [-3.184, 5.326, 14.978], [-0.678, 4.376, 16.086], [-5.704, 4.372, 16.041], [-7.971, 2.415, 16.174], [-3.157, 2.589, 16.379], [-5.558, 1.368, 17.551], [-0.77, 1.369, 17.609], [-7.961, 5.195, 17.579], [-3.153, 5.236, 17.806], [-7.95, 2.159, 19.15], [-3.139, 2.229, 19.271], [-5.574, 4.038, 18.928], [-0.744, 4.029, 19.045], [-7.968, 4.959, 20.53], [-3.114, 4.957, 20.631], [-5.546, 1.193, 20.495], [-0.764, 1.16, 20.623], [-7.977, 2.14, 22.074], [-3.118, 2.127, 22.161], [-5.555, 3.98, 21.777], [-0.77, 3.97, 22.118], [-5.542, 0.98, 23.362], [-0.77, 1.055, 23.648], [-7.985, 4.903, 23.46], [-3.114, 4.902, 23.548], [-7.858, 1.888, 25.049], [-3.062, 2.112, 25.158], [-5.553, 3.683, 24.544], [-0.646, 3.756, 25.155]]}, "structure_relaxed_in_r2scan": {"lattice_angstrom": [[0.0, 5.523, 0.0], [-9.565, 0.0, 0.0], [-1.793, 0.197, 41.89]], "species": ["Ag", "Ag", "Ag", "Ag", "Ag", "Ag", "Sn", "Ag", "Ag", "Sn", "Sn", "N", "N", "N", "N", "N", "N", "Ga", "Ga", "Ga", "Ga", "Ga", "Ga", "N", "N", "N", "N", "N", "N", "Ga", "Ga", "Ga", "Ga", "Ga", "Ga", "N", "N", "N", "N", "N", "N", "Ga", "Ga", "Ga", "Ga", "Ga", "Ga", "N", "N", "N", "N", "N", "N", "Ga", "Ga", "Ga", "Ga", "Ga", "Ga", "N", "N", "N", "N", "N", "N", "Ga", "Ga", "Ga", "Ga", "Ga", "Ga", "N", "N", "N", "N", "N", "N", "Ga", "Ga", "Ga", "Ga", "Ga", "Ga", "N", "N", "N", "N", "N", "N", "Ga", "Ga", "Ga", "Ga", "Ga", "Ga", "N", "N", "N", "N", "N", "N", "Ga", "Ga", "Ga", "Ga", "Ga", "Ga", "N", "N", "N", "N", "N", "Ga", "N", "Ga", "Ga", "Ga", "Ga", "Ga", "Ag", "Sn", "Sn", "Sn", "Ag", "Ag", "Ag", "Ag", "Ag", "Ag", "Sn", "Sn", "Ag", "Ag", "Ag", "Ag", "Ag", "Ag", "Sn", "Sn", "Ag", "Ag", "Ag", "Ag", "Sn", "Sn", "Ag", "Ag", "Ag", "Ag", "Ag", "Ag", "Ag", "Ag", "Sn", "Sn"], "cartesian_positions_angstrom": [[-5.923, 4.645, -15.451], [-1.14, 5.077, -15.363], [-3.685, 0.878, -15.536], [-8.193, 0.933, -15.196], [-3.304, 3.562, -14.52], [-9.578, 0.027, -12.864], [-7.951, 2.845, -12.842], [-2.976, 0.247, -12.902], [-6.514, 5.494, -12.898], [-1.376, 2.724, -12.803], [-5.003, 2.45, -12.788], [-4.792, 2.745, -10.694], [-1.582, 2.771, -10.68], [-7.967, 2.765, -10.679], [-3.178, 0.013, -10.686], [-9.556, 0.006, -10.631], [-6.381, 0.003, -10.654], [-4.777, 4.631, -10.108], [-1.592, 4.638, -10.062], [-3.181, 1.825, -10.054], [-7.966, 4.624, -10.046], [-9.552, 1.824, -10.026], [-6.391, 1.814, -10.018], [-3.184, 1.848, -8.099], [-4.776, 4.599, -8.12], [-1.594, 4.602, -8.093], [-9.562, 1.848, -8.078], [-6.376, 1.845, -8.076], [-7.967, 4.598, -8.08], [-3.19, -0.002, -7.473], [-6.367, 5.514, -7.466], [0.001, 5.519, -7.461], [-1.594, 2.768, -7.456], [-4.776, 2.77, -7.464], [-7.969, 2.766, -7.444], [-6.372, -0.002, -5.507], [-7.969, 2.76, -5.494], [-3.188, 0.001, -5.511], [-4.78, 2.763, -5.507], [0.001, -0.0, -5.503], [-1.594, 2.761, -5.502], [-7.969, 4.605, -4.872], [-0.0, 1.84, -4.87], [-4.78, 4.603, -4.872], [-6.373, 1.84, -4.873], [-1.595, 4.604, -4.873], [-3.188, 1.841, -4.873], [-7.971, 4.602, -2.917], [0.0, 1.841, -2.917], [-4.783, 4.602, -2.917], [-6.377, 1.841, -2.917], [-1.594, 4.602, -2.917], [-3.188, 1.841, -2.917], [-6.377, 0.0, -2.277], [-7.971, 2.761, -2.277], [-3.188, 0.0, -2.277], [-4.783, 2.761, -2.277], [0.0, 0.0, -2.277], [-1.594, 2.761, -2.277], [-6.377, 0.0, -0.32], [-7.971, 2.761, -0.32], [-3.188, 0.0, -0.32], [-4.783, 2.761, -0.32], [0.0, 0.0, -0.32], [-1.594, 2.761, -0.32], [-7.971, 4.602, 0.32], [0.0, 1.841, 0.32], [-4.783, 4.602, 0.32], [-6.377, 1.841, 0.32], [-1.594, 4.602, 0.32], [-3.188, 1.841, 0.32], [-7.971, 4.602, 2.277], [0.0, 1.841, 2.277], [-4.783, 4.602, 2.277], [-6.377, 1.841, 2.277], [-1.594, 4.602, 2.277], [-3.188, 1.841, 2.277], [-6.377, 0.0, 2.917], [-7.971, 2.761, 2.917], [-3.188, 0.0, 2.917], [-4.783, 2.761, 2.917], [0.0, 0.0, 2.917], [-1.594, 2.761, 2.917], [-6.371, -0.001, 4.872], [-7.969, 2.763, 4.874], [-3.186, -0.001, 4.879], [-4.776, 2.762, 4.876], [-0.002, -0.001, 4.872], [-1.596, 2.761, 4.876], [-7.968, 4.61, 5.492], [-0.001, 1.841, 5.494], [-4.779, 4.601, 5.508], [-6.371, 1.841, 5.493], [-1.593, 4.601, 5.507], [-3.186, 1.838, 5.511], [-4.78, 4.597, 7.471], [-7.966, 4.62, 7.447], [-3.184, 1.831, 7.476], [0.004, 1.841, 7.448], [-1.587, 4.597, 7.471], [-6.372, 1.841, 7.447], [-4.786, 2.752, 8.095], [-7.966, 2.775, 8.04], [-6.373, 5.53, 8.09], [-1.583, 2.752, 8.095], [-3.183, -0.016, 8.104], [0.006, 0.006, 8.091], [-4.793, 2.734, 10.055], [-6.369, 5.544, 10.055], [-1.571, 2.733, 10.056], [-3.179, 5.48, 10.075], [-7.965, 2.81, 9.983], [-6.42, 1.86, 10.709], [-9.556, 0.018, 10.056], [-3.182, 1.81, 10.676], [-9.509, 1.857, 10.698], [-1.572, 4.582, 10.732], [-4.787, 4.584, 10.722], [-7.961, 4.629, 10.711], [-7.956, 2.68, 12.936], [-3.172, 2.05, 13.304], [-5.392, 4.151, 13.266], [-0.972, 4.155, 13.281], [-7.954, -0.031, 13.255], [-5.752, 1.432, 14.593], [-0.588, 1.416, 14.565], [-3.184, 5.319, 14.999], [-0.672, 4.302, 16.1], [-5.726, 4.312, 16.051], [-7.965, 2.279, 16.203], [-3.178, 2.556, 16.394], [-5.568, 1.328, 17.587], [-0.782, 1.33, 17.585], [-7.971, 5.107, 17.647], [-3.163, 5.16, 17.828], [-7.961, 2.118, 19.168], [-3.158, 2.18, 19.275], [-5.597, 4.046, 19.023], [-0.744, 4.021, 19.106], [-7.969, 4.907, 20.629], [-3.123, 4.896, 20.681], [-5.544, 1.144, 20.564], [-0.785, 1.119, 20.625], [-8.002, 2.104, 22.063], [-3.121, 2.084, 22.17], [-5.535, 3.922, 21.936], [-0.803, 3.935, 22.287], [-5.561, 1.068, 23.456], [-0.789, 1.129, 23.685], [-8.004, 4.942, 23.558], [-3.134, 4.956, 23.656], [-7.906, 2.077, 25.011], [-3.065, 2.328, 25.181], [-5.577, 3.832, 24.755], [-0.671, 3.95, 25.343]]}}], "run_times": ["structure search with the learned potential PET-MAD, 2 runs (100 to 155 atoms): 644 to 822 s each on 16 vCPUs (AMD EPYC).", "r²SCAN relaxation in our DFT code, 2 runs (100 to 155 atoms): 100 to 236 s each on 16 vCPUs (Intel Xeon).", "r²SCAN single point in our DFT code (100 atoms): 473 s on 16 vCPUs (AMD EPYC).", "r²SCAN single point in our DFT code (155 atoms): 414 s on 16 vCPUs (AMD EPYC)."]}